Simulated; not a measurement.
{"formula": "C11H18N2O2", "space_group": "P-1", "property": "refractive index and optical absorption", "method": {"name": "r²SCAN+rVV10 by independent particles, moved to HSE06's gap, without excitons, local fields, phonons or spin–orbit coupling", "program": "dft", "known_error": "In our tests on three crystals of molecules or rare-gas atoms the refractive index was 6 to 9% too high, partly because their relaxed cells are denser than the measured ones."}, "notes": ["The onsets rest on HSE06's gap, which is too narrow in such crystals, and leave out excitons, which lower a real edge and so take back much of that error, or reverse it. In our two tests, that gap lay 0.3 and 0.4 eV above the measured edge of absorption.", "The remaining notes are on the crystal's structure and ground state.", "In a crystal of molecules, the gap in r²SCAN+rVV10 was typically 35 to 45% narrower than by G₀W₀ in our tests."], "values": {"refractive_index_at_long_wavelengths": 1.62, "electronic_permittivity": 2.62, "refractive_index_at_589_nm": 1.63, "refractive_index_at_589_nm_by_polarisation": {"at 3° from a": 1.59, "along c": 1.64, "perpendicular to the ac plane": 1.68}, "birefringence_at_long_wavelengths": 0.082, "birefringence_at_589_nm": 0.089, "abbe_number": 58, "onset_of_direct_absorption_at_1_per_μm_eV": 5.95, "onset_above_band_gap_eV": 0.05, "onset_of_direct_absorption_at_10_per_μm_eV": 6.04, "direct_absorption_at_589_nm_per_μm": 0, "efficiency_of_an_ideal_solar_cell_0.5_μm_thick_by_direct_absorption_percent": 0.0}, "structure": {"cell": {"a": 5.896, "b": 9.643, "c": 9.791, "alpha": 109.31, "beta": 90.18, "gamma": 96.03}, "sites": [["C", "2i", 0.0016, 0.1306, 0.2839], ["C", "2i", 0.0283, 0.7008, 0.1577], ["C", "2i", 0.0427, 0.4751, 0.7005], ["C", "2i", 0.0925, 0.0343, 0.7691], ["C", "2i", 0.1061, 0.8657, 0.2088], ["C", "2i", 0.1327, 0.3498, 0.7395], ["C", "2i", 0.25, 0.9169, 0.3507], ["C", "2i", 0.264, 0.9097, 0.1018], ["C", "2i", 0.2629, 0.1393, 0.294], ["C", "2i", 0.3742, 0.3967, 0.8065], ["C", "2i", 0.3869, 0.2935, 0.3424], ["H", "2i", 0.0319, 0.5704, 0.7983], ["H", "2i", 0.0475, 0.815, 0.7914], ["H", "2i", 0.0555, 0.3289, 0.9496], ["H", "2i", 0.0593, 0.8117, 0.6093], ["H", "2i", 0.1261, 0.5606, 0.3532], ["H", "2i", 0.1387, 0.2566, 0.6388], ["H", "2i", 0.1559, 0.5125, 0.6283], ["H", "2i", 0.1803, 0.6426, 0.142], ["H", "2i", 0.1884, 0.0651, 0.8725], ["H", "2i", 0.2076, 0.0596, 0.6913], ["H", "2i", 0.3286, 0.3581, 0.4476], ["H", "2i", 0.3539, 0.3478, 0.2641], ["H", "2i", 0.3786, 0.4999, 0.8981], ["H", "2i", 0.4513, 0.1067, 0.4699], ["H", "2i", 0.4339, 0.3129, 0.8462], ["H", "2i", 0.4594, 0.1017, 0.0996], ["H", "2i", 0.4294, 0.7106, 0.6488], ["H", "2i", 0.4949, 0.4142, 0.7279], ["O", "2i", 0.3028, 0.8327, 0.4141], ["O", "2i", 0.3183, 0.8211, 0.9865], ["N", "2i", 0.3175, 0.0628, 0.3945], ["N", "2i", 0.3352, 0.0549, 0.1501]], "relaxed_in": "r²SCAN+rVV10", "starting_structure": "a measured one from the Crystallography Open Database"}, "ground_state": {"method": "r²SCAN+rVV10", "program": "dft", "energy_above_hull_meV_per_atom": 93, "magnetic_order": "none"}, "notes_on_the_results": {"notes": ["Every transition is moved up by 1.22 eV, which makes the least direct gap 5.92 eV, as in HSE06. That is also its band gap, to within 0.02 eV.", "The transition across r²SCAN+rVV10's least direct gap, at Γ, is forbidden or nearly so: its Kane energy 2|p|²/m is under 0.01 eV. The first transition at that point whose mean Kane energy is 1 eV or more lies 1.00 eV higher.", "Some polarisation reaches 1 per μm at 5.92 eV, and at 6.38 eV all of them do, a spread of 0.46 eV. The first polarisation lies at 43° from c and the last at 7° from a, 84° apart.", "Up to 13 eV, the mean ε₂, smoothed by 0.1 eV, has peaks of 0.95 at 6.9 eV, 1.7 at 7.9 eV, 0.89 at 8.4 eV and 1.7 at 9.8 eV.", "The remaining notes are on the crystal's structure and ground state.", "Its volume ends 5% smaller than in the measured structure from which it began. The calculation leaves out thermal and zero-point expansion."]}, "run_times": {"this_property": ["HSE06 single point with band energies (66 atoms, 12 k-points, bands at 5 k-points): 25 s on 16 vCPUs (AMD EPYC).", "r²SCAN+rVV10 single point with independent-particle optics (66 atoms, 36 k-points, 18-point k-mesh for the optics, 224 bands, k·p interpolation between the k-points): 34 s on 16 vCPUs (AMD EPYC).", "r²SCAN+rVV10 single point with independent-particle optics (66 atoms, 36 k-points, 1 k-point for the optics, 99 empty bands): 26 s on 16 vCPUs (AMD EPYC).", "Together these used 23 vCPU-minutes."]}}